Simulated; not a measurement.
{"formula": "La8CoCu2", "space_group": "C2/m", "property": "electric field gradients and quadrupole couplings", "method": {"name": "r²SCAN", "program": "dft", "known_error": "In our tests on 74 crystals, none a known magnet or with a U, 83 quadrupole couplings lay typically 10% from the measured ones, but small ones can be far off, and in four salts with nearly degenerate d orbitals Fe's Mössbauer splittings were mostly 1.6 to 3 times too large."}, "notes": ["The gradients are for atoms at rest. Vzz is the tensor's principal value of largest size. A coupling is the size of eQVzz/h, for the isotope's tabulated quadrupole moment Q (Stone, IAEA, INDC(NDS)-0833, 2021). A site's number counts its element's sites in the structure's order.", "The gradients are those of the magnetic state, whose order, uneven filling of the orbitals or slight distortion can give a site a gradient or an asymmetry that the structure's symmetry forbids. Where it makes a site's atoms differ, the largest is given. An NQR line leaves out the hyperfine field of that order, which would split it.", "The remaining notes are on the crystal's structure and ground state.", "r²SCAN puts the magnetic metals Cr, Fe and Co too low in energy beside many of their compounds, so one that has been made can seem unstable, most of all where that element is among its competing phases."], "caution": "Some of these results are doubtful; see the notes after them.", "values": {"sites": {"La1": {"Vzz_1e21_V_per_m2": 8.11, "asymmetry": 0.05, "isotope": "139La", "quadrupole_coupling_size_MHz": 40.4, "highest_NQR_line_MHz": 8.65}, "La2": {"Vzz_1e21_V_per_m2": 2.97, "asymmetry": 0.5, "isotope": "139La", "quadrupole_coupling_size_MHz": 14.8, "highest_NQR_line_MHz": 3.08}, "La3": {"Vzz_1e21_V_per_m2": 4.18, "asymmetry": 0.47, "isotope": "139La", "quadrupole_coupling_size_MHz": 20.8, "highest_NQR_line_MHz": 4.36}, "La4": {"Vzz_1e21_V_per_m2": -10.6, "asymmetry": 0.64, "isotope": "139La", "quadrupole_coupling_size_MHz": 53.0, "highest_NQR_line_MHz": 10.9}, "Co": {"Vzz_1e21_V_per_m2": -6.31, "asymmetry": 0.52, "isotope": "59Co", "quadrupole_coupling_size_MHz": 64.1, "highest_NQR_line_MHz": 13.4}, "Cu": {"Vzz_1e21_V_per_m2": -3.42, "asymmetry": 0.59, "Vzz_axis": "at 87° to its shortest bond (to La)", "isotope": "63Cu", "quadrupole_coupling_size_MHz": 18.2, "highest_NQR_line_MHz": 9.62}}}, "structure": {"cell": {"a": 19.156, "b": 3.936, "c": 9.131, "beta": 92.5}, "sites": [["La", "4i", 0.0932, 0, 0.5062], ["La", "4i", 0.1553, 0, 0.9905], ["La", "4i", 0.2681, 0, 0.6678], ["La", "4i", 0.4976, 0, 0.8038], ["Co", "2a", 0, 0, 0], ["Cu", "4i", 0.3392, 0, 0.2717]], "relaxed_in": "r²SCAN", "starting_structure": "a calculated one from the Alexandria database"}, "ground_state": {"method": "r²SCAN", "program": "dft", "energy_above_hull_meV_per_atom": 53, "magnetic_order": "ferromagnetic", "kind_of_order_is_decided_in_this_method": false}, "notes_on_the_results": {"notes": ["By Löwdin's projections, Cu's d orbitals hold 9.67 electrons, and dxy + dx²−y² − (dxz + dyz)/2 − dz² is 0.00, with z along the axis of Vzz. These counts move charge from anions to cations, so they compare only between sites with like neighbours, and to about 0.03 electron. A positive imbalance makes Vzz more positive, but uneven p orbitals, which aren't counted, often outweigh it.", "At La1, La2, La3, La4 and Co, a coarser mesh of k-points may change the gradient by up to a quarter, or by 0.04 × 10²¹ V/m² where it is small.", "The remaining notes are on the crystal's structure and ground state.", "The magnetic order is undecided, since a rougher run with opposed spins, which are slight within the atomic spheres, ended near or below parallel spins and wasn't followed up. DFT often gives a metal weak moments that the real one lacks, so this one's may not be real."]}, "run_times": {"this_property": ["r²SCAN single point with electric field gradients, 2 runs (11 atoms, spin-polarised): 3.1 min (270 k-points) and 4.0 min (576 k-points) on 16 vCPUs (Intel Xeon).", "r²SCAN single point (11 atoms, 270 k-points, spin-polarised): 93 s on 16 vCPUs (AMD EPYC).", "Together these used 2.3 vCPU-hours."]}}